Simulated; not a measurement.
{"formula": "CrThS3", "space_group": "Pnma", "property": "refractive index and optical absorption", "method": {"name": "r²SCAN by independent particles, moved to HSE06's gap, without excitons, local fields, phonons or spin–orbit coupling", "program": "dft", "known_error": "We have no test on magnets, and in our tests on 54 other crystals with direct gaps over 1.2 eV, it missed the refractive index measured below the gap by 3% on average."}, "notes": ["HSE06 can open a false gap in a magnetic chalcogenide, pnictide or intermetallic compound of V, Cr, Fe, Co or Ni that is really a metal, or make a real gap far too wide: in one of our tests three times the measured one.", "The onsets share the error of HSE06's gap. In our tests on 44 magnetic insulators of 3d metals, HSE06 missed the measured gap, mostly an edge of absorption, by 0.7 eV on average, and was usually too wide.", "The remaining notes are on the crystal's structure and ground state.", "r²SCAN can choose the wrong magnetic order, or give one to a crystal that really has none."], "caution": "Some of these results are doubtful; see the notes after them.", "structure": {"cell": {"a": 7.478, "b": 8.921, "c": 6.239}, "sites": [["Cr", "4a", 0, 0, 0], ["Th", "4c", 0.1166, 0.25, 0.452], ["S", "4c", 0.4599, 0.25, 0.6352], ["S", "8d", 0.1673, 0.5567, 0.6757]], "relaxed_in": "r²SCAN", "starting_structure": "a calculated one from the Materials Project"}, "values": {"refractive_index_at_long_wavelengths": 2.8, "electronic_permittivity": 7.82, "refractive_index_at_589_nm": 3.18, "refractive_index_at_589_nm_by_polarisation": {"along a": 3.45, "along b": 2.97, "along c": 3.09}, "birefringence_at_long_wavelengths": 0.182, "birefringence_at_589_nm": 0.477, "abbe_number": null, "onset_of_direct_absorption_at_1_per_μm_eV": 2.28, "onset_above_band_gap_eV": 0.29, "onset_of_direct_absorption_at_10_per_μm_eV": 2.48, "direct_absorption_at_589_nm_per_μm": 0, "efficiency_of_an_ideal_solar_cell_0.5_μm_thick_by_direct_absorption_percent": 14.8}, "ground_state": {"method": "r²SCAN", "program": "dft", "energy_above_hull_meV_per_atom": 0, "magnetic_order": "antiferromagnetic"}, "notes_on_the_results": {"notes": ["Every transition is moved up by 1.42 eV, which makes the least direct gap 2.17 eV, as in HSE06. The band gap in HSE06 is 2.00 eV, and without phonons nothing is absorbed between the two.", "The transition across r²SCAN's least direct gap is forbidden or nearly so: its Kane energy 2|p|²/m is under 0.01 eV. The first transition at that point whose mean Kane energy is 1 eV or more lies 2.61 eV higher.", "Some polarisation reaches 1 per μm at 2.28 eV, and at 2.44 eV all of them do, a spread of 0.16 eV. By axis, it is first reached at 2.28 eV along a, 2.44 eV along b and 2.28 eV along c.", "Up to 9 eV, the mean ε₂, smoothed, has peaks of 5.4 at 2.7 eV and 10 at 6.4 eV.", "The mean index rises by 0.5434 from 656 to 486 nm, for an Abbe number of 4.0, which doesn't count, since the crystal absorbs at or near those wavelengths.", "Sunlight (AM1.5G) offers 14.7 mA/cm² above the band gap of 2.00 eV, of which a film 500 nm thick on a mirror, with no reflection at its front, absorbs 9.5 by direct transitions. With only the radiative loss of a perfect absorber with that gap, a film's efficiency would be 14.8%. That is as uncertain as the absorption near the edge.", "The shift exceeds the gap that it corrects, so the strength of the absorption near the edge is uncertain. Where that absorption is strong, the index is uncertain too, even at long wavelengths. In a magnet one shift for all transitions is crude, and those within an ion's own shell, which colour many such crystals, are missing. Its magnetic order, with its orbitals, has less symmetry than the given structure, and so adds to any difference between polarisations. Domains, or warmth, would average that part out.", "The remaining notes are on the crystal's structure and ground state.", "In its magnetic order, a distortion shifts atoms by up to 0.03 Å, which is averaged out in the structure that is given.", "Without a U, the gap in r²SCAN of a compound with moments on an open d shell can be several times too narrow."]}, "run_times": {"this_property": ["HSE06 single point with band energies (40 atoms, 8 k-points, bands at 6 k-points, spin-polarised): 4.1 min on 32 vCPUs (AMD EPYC).", "r²SCAN single point with independent-particle optics, 2 runs (40 atoms, 48 k-points, spin-polarised): 2.2 min (1 k-point for the optics, 192 empty bands) and 82 min (294 empty bands) on 16 vCPUs (AMD EPYC).", "Together these used 25 vCPU-hours."]}}